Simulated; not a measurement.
{"formula": "K2CuBr2Cl", "space_group": "Cmcm", "property": "relaxed structure and formation energy", "method": {"name": "r²SCAN+rVV10", "program": "dft"}, "notes": ["A learned potential took the relaxation's first steps, and DFT finished it. No distortion of lower symmetry was looked for, except any that an order of spins or orbitals brings, so the crystal may be unstable against one.", "The hull is built from a list of measured and predicted phases of these elements, in the same method. Most of those were relaxed by a learned potential and then loosely by DFT, which in a few left the potential's cell as it was.", "In our tests the cohesive energies of 22 transition metals missed by 0.4 eV per atom on average, and a compound carries its elements' errors in proportion.", "The formation energy is relative to bcc K, fcc Cu, solid Br₂ and Cl₂ molecules.", "Our list of phases has no other structure of this formula, so none was compared.", "r²SCAN binds monovalent Cu in halides too weakly against divalent Cu and the metal, by 0.3 to 0.5 eV for each Cu atom in our tests against measurement. So it makes the real CuCl, CuBr and CuI unstable, and halides with less Cu too stable.", "r²SCAN+rVV10 puts Cu's and Ag's filled d levels too high, so such a compound's gap is typically 1 to 2 eV too narrow, and can close."], "caution": "Some of these results are doubtful; see the notes after them.", "values": {"formation_energy_eV_per_atom": -1.47, "energy_above_hull_meV_per_atom": 71, "cohesive_energy_eV_per_atom": 3.18, "band_gap_eV": 2.0, "gap_is_direct": true, "least_direct_gap_eV": 2.0, "density_g_per_cm3": 3.06, "volume_Å3_per_atom": 30.48, "magnetic_order": "none", "dimensions_of_bonding": 3, "is_polar": false, "nearest_neighbours_Å": {"Cu–Br": 2.38, "Cu–Cl": 2.42, "K–Cl": 3.09}, "neighbours": {"K": "2 Cl at 3.09 Å and 5 Br at 3.22 to 3.68 Å", "Cu": "2 Br at 2.38 Å and 2 Cl at 2.42 Å [CuBr₂Cl₂, with angles of 91, 100 and 152°]", "Br": "1 Cu at 2.38 Å and 5 K at 3.22 to 3.68 Å", "Cl": "2 Cu at 2.42 Å (180° apart) and 4 K at 3.09 Å"}, "shortest_distances_of_other_pairs_Å": {"K–Cu": 3.77}, "lowest_mixture_of_other_formulas": [{"formula": "KBr", "space_group": "Fm-3m", "share_of_atoms": 0.333, "formation_energy_eV_per_atom": -1.979, "structure_is_from": "the Materials Project"}, {"formula": "KCl", "space_group": "Fm-3m", "share_of_atoms": 0.333, "formation_energy_eV_per_atom": -2.288, "structure_is_from": "the Materials Project"}, {"formula": "Cu3Br4", "space_group": "P-43m", "share_of_atoms": 0.292, "formation_energy_eV_per_atom": -0.405, "structure_is_from": "OQMD"}, {"formula": "Cu", "share_of_atoms": 0.042}], "energy_above_that_mixture_meV_per_atom": 71}, "structure": {"cell": {"a": 15.331, "b": 6.899, "c": 6.915}, "sites": [["K", "8g", 0.1393, 0.2048, 0.25], ["Cu", "4c", 0, 0.7543, 0.25], ["Br", "8g", 0.1506, 0.6714, 0.25], ["Cl", "4a", 0, 0, 0]], "relaxed_in": "r²SCAN+rVV10", "before_relaxation": {"source": "a calculated one from the Alexandria database", "space_group": "Cmc2_1", "cell": {"a": 14.98, "b": 8.488, "c": 6.729}, "sites": [["K", "8b", 0.1502, 0.2032, 0], ["Cu", "4a", 0, 0.3364, 0.4492], ["Br", "8b", 0.14, 0.1829, 0.5064], ["Cl", "4a", 0, 0.4218, 0.1171]]}}, "notes_on_the_results": {"notes": ["The crystal's relaxation moved far from the starting structure.", "The crystal's relaxation began in space group Cmc2_1 with 12 atoms in the primitive cell, and ended within 0.03 Å of the higher symmetry of space group Cmcm.", "Through its 2 Br and 2 Cl, Cu shares corners with 2 Cu (Cu–Cl–Cu 180°). That count leaves out K.", "No moments survive from a start with parallel spins.", "The band gap is direct, at Γ."], "on_the_method": {"known_error": "On compounds with a large volume per atom in our tests, it missed measured formation enthalpies by 0.06 eV per atom and volumes by 1.7% on average. Its competing phases and elements may have used any of our builds. Put on one zero, their energies agreed within 0.13 meV per atom in nine of ten, but about one magnetic run in fifty ended in another state."}}, "run_times": {"relaxation_and_ground_state": ["The learned potential PET-MAD, first guess at the structure, which DFT may not use (12 atoms): 15 s on 4 vCPUs (AMD EPYC).", "r²SCAN+rVV10 single point (12 atoms, 24 k-points, spin-polarised): 25 s on 4 vCPUs (Intel Xeon).", "r²SCAN+rVV10 relaxation (12 atoms, 24 k-points, 11 steps): 63 s on 4 vCPUs (Intel Xeon).", "r²SCAN+rVV10 relaxation, 2 runs (12 atoms): 15 s (36 k-points, 5 steps) and 19 s (120 k-points, 2 steps) on 16 vCPUs (Intel Xeon).", "r²SCAN+rVV10 single point with band energies (12 atoms, 36 k-points, bands at 51 k-points): 16 s on 16 vCPUs (Intel Xeon).", "r²SCAN+rVV10 single point with band energies (12 atoms, 36 k-points, bands at 4 k-points): 23 s on 4 vCPUs (Intel Xeon).", "Together these used 22 vCPU-minutes."]}}